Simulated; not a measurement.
{"formula": "BaSr2Si3O9", "space_group": "P-1", "property": "Seebeck coefficient against doping and temperature", "of": {"carriers": "holes"}, "method": {"name": "Boltzmann equation at a constant relaxation time, on r²SCAN's bands with spin–orbit coupling", "program": "The DFT code and BoltzTraP2 26.3.1", "known_error": "In our only tests with gaps over 1 eV in r²SCAN, on three oxides and TiCoSb, whose gaps reach 2.2 eV, it fell short of all 14 measured coefficients, typically by a third. Our checks add no k-points between the lines that a note describes, so a value can occasionally be off by several times what they show, above all where many bands cross near an edge, as in a supercell."}, "notes": ["Each mass is that of one parabolic band with as many holes and the same conductivity or Seebeck coefficient.", "While one sign of carrier conducts, the coefficient depends on how the relaxation time changes with energy, and not on its length. The second set of values has scattering in proportion to the density of states, which in doped crystals missed measurements by more, nearly always falling short, and sometimes had the wrong sign.", "The highest power factor is sought among the dopings of 10¹⁷ to 10²¹ per cm³ that give the coefficient the carriers' own sign, and leave the Fermi level within 0.5 eV of the gap.", "Doping only moves the Fermi level in the static crystal's bands, which is crude at 10²¹ per cm³. Phonon drag and polarons are left out, and whether the crystal can be so doped or so heated isn't calculated.", "The remaining notes are on the crystal's structure and ground state.", "The gap in r²SCAN is typically 20 to 30% too narrow, by our tests."], "caution": "Some of these results are doubtful; see the notes after them.", "values": {"net_doping_per_cm3": [1e+18, 1e+19, 1e+20, 1e+21], "seebeck_coefficient_microvolt_per_K": {"300 K": [698, 499, 300, 98], "600 K": [723, 524, 325, 112], "900 K": [733, 534, 335, 123]}, "seebeck_coefficient_with_scattering_by_density_of_states_microvolt_per_K": {"300 K": [689, 491, 292, 95], "600 K": [720, 521, 322, 110], "900 K": [729, 530, 331, 118]}, "seebeck_coefficient_by_axis_microvolt_per_K": {"best conducting": {"300 K": [699, 501, 302, 100], "600 K": [724, 525, 326, 113], "900 K": [732, 533, 333, 120]}, "second": {"300 K": [668, 470, 269, 47], "600 K": [696, 498, 298, 88], "900 K": [758, 560, 362, 183]}, "third": {"300 K": [680, 482, 283, 88], "600 K": [727, 528, 329, 128], "900 K": [783, 584, 387, 200]}}, "conductivity_over_relaxation_time_1e18_per_ohm_m_s": {"300 K": [0.0083, 0.083, 0.82, 7.1], "600 K": [0.006, 0.06, 0.59, 4.9], "900 K": [0.0044, 0.044, 0.43, 3.6]}, "conductivity_over_relaxation_time_by_axis_1e18_per_ohm_m_s": {"best conducting": {"300 K": [0.024, 0.24, 2.3, 20], "600 K": [0.017, 0.17, 1.7, 14], "900 K": [0.013, 0.13, 1.2, 10]}, "second": {"300 K": [0.00097, 0.0097, 0.094, 0.64], "600 K": [0.00054, 0.0054, 0.052, 0.37], "900 K": [0.00038, 0.0038, 0.037, 0.3]}, "third": {"300 K": [0.0003, 0.003, 0.029, 0.22], "600 K": [0.0002, 0.002, 0.02, 0.16], "900 K": [0.00017, 0.0016, 0.016, 0.14]}}, "fermi_level_below_the_valence_band_top_eV": {"300 K": [-0.16, -0.1, -0.04, 0.04], "600 K": [-0.36, -0.24, -0.12, 0.02], "900 K": [-0.58, -0.4, -0.22, -0.02]}, "conductivity_mass_in_electron_masses": {"300 K": [3.4, 3.4, 3.4, 4.0], "600 K": [4.7, 4.7, 4.8, 5.7], "900 K": [6.4, 6.4, 6.6, 7.9]}, "seebeck_mass_in_electron_masses": {"300 K": [4.9, 4.9, 4.7, 3.5], "600 K": [3.0, 3.0, 2.9, 2.1], "900 K": [2.1, 2.1, 2.1, 1.6]}, "highest_power_factor_over_relaxation_time_1e10_W_per_m_K2_s": {"300 K": 10, "600 K": 9.0, "900 K": 7.2}, "doping_at_that_power_factor_per_cm3": {"300 K": 4e+20, "600 K": 4e+20, "900 K": 4e+20}, "seebeck_coefficient_at_that_power_factor_microvolt_per_K": {"300 K": 187, "600 K": 198, "900 K": 201}, "gap_of_these_bands_eV": 5.23}, "structure": {"cell": {"a": 6.93, "b": 6.949, "c": 9.882, "alpha": 82.87, "beta": 69.8, "gamma": 77.03}, "sites": [["Ba", "2i", 0.1932, 0.0617, 0.1529], ["Sr", "2i", 0.2548, 0.736, 0.5019], ["Sr", "2i", 0.4307, 0.571, 0.831], ["Si", "2i", 0.013, 0.5597, 0.2025], ["Si", "2i", 0.2233, 0.2293, 0.5238], ["Si", "2i", 0.3415, 0.1058, 0.7853], ["O", "2i", 0.0029, 0.3526, 0.6421], ["O", "2i", 0.109, 0.2431, 0.8734], ["O", "2i", 0.1147, 0.6173, 0.761], ["O", "2i", 0.1532, 0.1209, 0.4207], ["O", "2i", 0.2496, 0.4932, 0.1012], ["O", "2i", 0.3081, 0.0535, 0.6361], ["O", "2i", 0.3824, 0.9149, 0.8875], ["O", "2i", 0.3903, 0.3684, 0.4488], ["O", "2i", 0.4764, 0.7708, 0.2482]], "relaxed_in": "r²SCAN", "starting_structure": "a guess, made by putting other elements into another crystal's structure, and relaxing or resizing it with learned potentials"}, "ground_state": {"method": "r²SCAN", "program": "dft", "energy_above_hull_meV_per_atom": 2, "magnetic_order": "none"}, "notes_on_the_results": {"notes": ["The bands have a gap of 5.23 eV, against a gap of 5.23 eV without spin–orbit coupling.", "Within 0.3 eV of their top, the valence bands have maxima at Γ (one valley).", "The sums count the calculated bands' states within 1.2 eV of the band edges, with BoltzTraP2's limit on the Fermi function's argument (fd._FD_XMAX) set to 60. For the second set, our script finds the mean squared velocity at each energy in bins of 0.005 meV, on up to eight randomly shifted k-meshes.", "BoltzTraP2 interpolated the bands from 1,579 k-points that symmetry leaves distinct, and misses further points near the edges by about 1 meV. The crystal's lattice planes lie up to 9.3 Å apart, so each k-point near a band edge was put on a line of 16 across the zone, at right angles to those planes. As a check, the sums were repeated with lines of half as many, and with a Fourier series that is smoother from one line to the next, each time with other random shifts. That changes the given tables of Seebeck coefficients and conductivities by 1% or less, with a coefficient's size taken as at least 86 μV/K and at most 500.", "The values without an axis are for grains of all orientations side by side. In so low a symmetry the axes are the conductivity's principal ones, which are found anew at each doping and temperature. It can conduct under 5% as well along the second and along the third as it does at best, so the coefficient there is of little use."]}, "run_times": {"this_property": ["r²SCAN+SOC single point with band energies, 4 runs (30 atoms, 24 k-points): from 43 s (bands at 58 k-points) to 96 s (bands at 112 k-points) on 16 vCPUs (AMD EPYC), summing to 4.6 min.", "r²SCAN+SOC single point with band energies, 7 runs (30 atoms, 24 k-points): from 2.4 min to 13 min (both of those: bands at 183 k-points) on 16 vCPUs (Intel Xeon), summing to 33 min.", "BoltzTraP2, band interpolation and Boltzmann transport, 3 runs (30 atoms, 18 bands): from 25 s (791 irreducible k-points) to 38 s (1,579 irreducible k-points) on 4 vCPUs (AMD EPYC), summing to 99 s.", "BoltzTraP2, band interpolation and search for valleys (30 atoms, 18 bands, 303 irreducible k-points): 3 s on 4 vCPUs (Intel Xeon).", "Together these used 10 vCPU-hours."]}}